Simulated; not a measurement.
{"formula": "KSbO3", "space_group": "Fd-3m", "property": "band gap under pressure", "method": {"name": "r²SCAN, from cells of slightly less and more volume with the shape and atoms relaxed, at 0 K", "program": "dft", "known_error": "In our tests of r²SCAN on nine mostly stiff crystals without moments, the gap's dE/d ln V was on average 1.0 eV from the measured one and its dE/dP 7 meV per GPa, though a soft crystal's error per GPa can be many times that."}, "notes": ["The slopes leave out spin–orbit coupling, which can change them.", "The remaining notes are on the crystal's structure and ground state.", "A real form can lie above another if it is made at high pressure or temperature. DFT can also misrank two forms, as r²SCAN puts rutile above anatase, and hcp Co above bcc.", "The gap in r²SCAN is typically 20 to 30% too narrow, by our tests."], "caution": "The crystal's structure or ground state is in some doubt; see the notes after the results.", "structure": {"origin_choice": 2, "cell": {"a": 10.491}, "sites": [["K", "16c", 0, 0, 0], ["Sb", "16d", 0.5, 0.5, 0.5], ["O", "48f", 0.4305, 0.125, 0.125]], "relaxed_in": "r²SCAN", "starting_structure": "a calculated one from the Materials Project"}, "values": {"gap_slope_with_pressure_meV_per_GPa": 90.5, "gap_slope_with_log_volume_eV": -11.9, "least_direct_gap_slope_with_log_volume_eV": -11.7, "hydrostatic_bulk_modulus_GPa": 132}, "ground_state": {"method": "r²SCAN", "program": "dft", "energy_above_hull_meV_per_atom": 20, "band_gap_eV": 2.14, "band_gap_with_spin_orbit_eV": 2.15, "magnetic_order": "none"}, "notes_on_the_results": {"notes": ["With 2% less and more volume (steps of 0.02 in ln V), and the shape and atoms relaxed, the pressure changes by +2.76 and −2.51 GPa, which is a bulk modulus of 132 GPa.", "The r²SCAN gap changes by +241 meV when squeezed and by −236 meV when stretched, so dE/d ln V is −11.94 eV and dE/dP is 90.5 meV per GPa.", "The least direct gap changes by +236 meV when squeezed and by −232 meV when stretched, so its dE/d ln V is −11.71 eV and its dE/dP is 88.8 meV per GPa.", "The remaining notes are on the crystal's structure and ground state.", "The crystal lies 20 meV per atom above another structure of this formula, a measured one (COD 1011292) in space group Pn-3."]}, "run_times": {"this_property": ["r²SCAN relaxation in a fixed cell, 3 runs (20 atoms, 5×5×5 k-mesh): from 7 s (3 steps) to 10 s (2 steps) on 16 vCPUs, summing to 24 s.", "r²SCAN single point with band energies, 3 runs (20 atoms, 3×3×3 k-mesh, bands at 10 k-points): 6 s each on 4 vCPUs (AMD EPYC), summing to 18 s.", "Together these used 7.6 vCPU-minutes."]}}